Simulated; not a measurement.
{"formula": "Cu2AlBSe4", "space_group": "I-4", "property": "point defect", "of": {"defect": "Al on B's site"}, "method": {"name": "r²SCAN supercell at one k-point, searched from several starting structures in PBEsol, corrected for its size, and set against HSE06's band edges", "program": "VASP 6.6.1, with our DFT code for the band edges and the permittivity, and pydefect 0.10.1 for the correction"}, "notes": ["An electron that might trap itself beside it wasn't sought. Only the nearest neighbours are listed, so longer bonds may be left out. HSE06 often makes so wide a gap too narrow, by a few tenths of an eV or, in the widest, by over 2 eV, so levels may lie further from one edge or both than is given, and one just inside the true gap may be missed. The edges' error also passes into the formation energies of charged states, and of those with a shallow or localised carrier.", "The remaining notes are on the crystal's structure and ground state.", "r²SCAN puts Cu's and Ag's filled d levels too high, so such a compound's gap is typically 0.6 to 1.1 eV too narrow, and can close."], "caution": "Some of these results are doubtful; see the notes after them.", "structure": {"cell": {"a": 5.424, "c": 10.442}, "sites": [["Cu", "2a", 0, 0, 0], ["Cu", "2c", 0, 0.5, 0.25], ["Al", "2b", 0, 0, 0.5], ["B", "2d", 0, 0.5, 0.75], ["Se", "8g", 0.222, 0.2754, 0.8645]], "relaxed_in": "r²SCAN", "starting_structure": "a calculated one from the Open Quantum Materials Database"}, "values": {"host_band_gap_eV": 2.64, "stable_charges": [0], "transition_levels": [], "formation_energy_with_fermi_level_at_valence_band_top_eV": {"0": 0.05, "-2": 5.79}, "formation_energy_with_fermi_level_in_mid_gap_eV": 0.05, "growth_for_these_energies": {"favours_the_defect": "most", "chemical_potentials_from_elements_at_0_K_eV": {"Al": -2.47, "B": -0.37}, "in_equilibrium_with": ["the phases into which the crystal would decompose, in its place", "solid BSe from our own calculations", "solid CuAlSe₂ from the Materials Project", "solid Cu₃BSe₄ from Alexandria"]}}, "ground_state": {"method": "r²SCAN", "program": "our DFT code", "energy_above_hull_meV_per_atom": 35, "magnetic_order": "none"}, "notes_on_the_results": {"notes": ["Charges from +2 to −2 were calculated, in a supercell of 48 atoms whose images lie 10.0 Å apart. There, at one mean-value k-point, away from Γ, VASP relaxed 17 defect structures with PBEsol, and then, with r²SCAN, the best at each charge that the defect held. A relaxation stops, often at its first step in the second functional, once it is predicted to gain under 4 meV more in the first or 8 meV in the second, and that gain is counted. One that runs out of steps may have up to 50 meV left. The size correction (after Kumagai and Oba) uses a static permittivity of 9.5.", "Aligned by the mean electrostatic potential, HSE06's valence-band top lies 0.63 eV below r²SCAN's, and its conduction-band bottom 0.16 eV above r²SCAN's, whose gap is 1.84 eV with the supercell's settings. Unless it is said below, a deep level stays put while those edges move, so its depth changes by that edge's shift.", "The defect is neutral at every Fermi level, with no level in the gap. No negative state was found to be stable in the gap (though the crossing (0/−2) lies only 0.24 eV inside the conduction band).", "At a charge of 0, it has 4 Se at 2.36 Å, where B had 4 Se at 2.09 Å.", "At a charge of −2 it or the atoms near it can rearrange, but the best such structure that was found misses being stable by 0.47 eV where it comes nearest: it has 3 Se at 2.37 to 2.42 Å and 1 Al at 2.55 Å, where B had 4 Se at 2.09 Å (of which 1 Se is now 3.16 Å away), and lies 1.1 Å off the site.", "These energies put the crystal 35 meV per atom above its competing phases of other formulas, so it is taken as level with them, which narrows the chemical potentials' range or fixes them."], "on_the_method": {"known_error": "This sort of defect wasn't checked systematically, but donors' levels deeper than 0.1 eV were 0.4 eV from measured ones on average, and anion vacancies' 0.6 eV; formation energies were 0.5 eV off for Schottky and Frenkel pairs, nearly all in halides, and a like calculation of neutral oxygen vacancies was 0.8 eV off."}}, "run_times": {"this_property": ["Our DFT code, r²SCAN single point (8 atoms, 75 k-points): 7 s on 4 vCPUs (AMD EPYC).", "Our DFT code, HSE06 single point with band energies (8 atoms, 75 k-points, bands at 3 k-points): 53 s on 16 vCPUs (AMD EPYC).", "Our DFT code, r²SCAN single point with band energies (8 atoms, 128 k-points, bands at 4 k-points): 8 s on 4 vCPUs (AMD EPYC).", "Our DFT code, r²SCAN DFPT Γ-point phonons, permittivity and Born charges with their ground state (8 atoms, 5×5×5 k-mesh, further k-points of its own for the field's response): 35 s on 16 vCPUs (AMD EPYC).", "pydefect, finite-size charge corrections, 14 runs: 2 s each on 4 vCPUs (AMD EPYC), summing to 28 s.", "Its runs, timed or not, include those on the perfect crystal, and any on an element, but not those behind its hull of competing phases."]}}